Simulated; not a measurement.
{"series": "Interstitial H, in a stack of monoclinic HfO₂(001) between Ti₃AlC(001) electrodes, by its depth", "what_changes": "its depth", "about": "These values are gathered from the members' own records, and the series may have further members that aren't given here. A pair of members is compared in the methods that have both. The methods disagree on it if two put it in opposite orders, each by more than any stated margin, and it's otherwise too close to tell if one is within that margin. Signs are counted likewise. A percentage is null where the mean size is within the margin. Agreement between methods doesn't show that they're right.", "quantities": [{"quantity": "the formation energy at the electrode's Fermi level, with atoms from their elements, in eV", "methods_and_checks": ["Plane-wave PAW DFT, with waves that fade out about a cutoff of 510 eV and end at 561, a shifted 2×2×1 k-mesh and 0.2 eV of Gaussian smearing, extrapolated to none. The meta-GGA r²SCAN relaxed all the atoms, and so did the screened hybrid HSE06 for a defect that was put over 3.5 Å into the oxide. The other values, with the meta-GGA LAK's and the GGA PBEsol's, are single points on r²SCAN's structures. Each functional's last run had a search for lower electronic states, and a free spin unless a note says otherwise. A hybrid gives the oxide the widest gap of these, and is the least suited to the metal. Against 10 measured barriers for electrons, in stacks with stoichiometric interfaces, HSE06 was 1.34 eV off on average (42% of their size), mostly too low. That failed our check, as it did no better between like cases than predicting no change. Against 8 measured barriers for electrons, in stacks with oxidised interfaces, HSE06 was 0.80 eV off on average (25% of their size), mostly too low. That failed our check, as it did no better between like cases than predicting no change. A defect's shift of the barrier had the measured sign in 9 of 9 cases in HSE06, as a median over sites, though 7 of those medians were under 0.1 eV. No formation energy or size of a shift was checked. The cell is neutral, so any charge on the defect comes from the electrodes, whose Fermi level sets it. Every value is for this cell's 7.5 × 10¹³ defects per cm², with no correction to a lone defect. Inside the oxide that density favours smaller charges, lowers a positive defect's levels and raises a negative one's. No value has vibrations or temperature."], "members": [{"member": "4.1 Å inside the electrode from interface 1", "note": "In PBEsol the oxide's inner atoms hold a little charge at the Fermi level, in the tails of the electrode's states or in states of their own. With a free spin HSE06 makes a false magnet of this electrode (0.12 μB on its average atom), so its values here have no spin.", "HSE06": 0.02, "LAK": 0.12, "r²SCAN": -0.01, "PBEsol": -0.22}, {"member": "1.8 Å from the electrode's outer plane at interface 1", "note": "In PBEsol the oxide's inner atoms hold a little charge at the Fermi level, in the tails of the electrode's states or in states of their own. With a free spin HSE06 makes a false magnet of this electrode (0.12 μB on its average atom), so its values here have no spin.", "HSE06": -0.59, "LAK": -0.57, "r²SCAN": -0.62, "PBEsol": -0.7}, {"member": "5.4 Å from the electrode's outer plane at interface 1, in the monoclinic HfO₂", "note": "Its charge state is −1 in HSE06, LAK and r²SCAN. With a free spin HSE06 makes a false magnet of this electrode (0.12 μB on its average atom), so its values here have no spin. In LAK the spins of far atoms differ from the clean stack's, which adds noise to that energy.", "HSE06": -0.08, "LAK": -0.01, "r²SCAN": -0.09}, {"member": "8.5 Å from the electrode's outer plane at interface 1, in the monoclinic HfO₂", "note": "Its charge state is −1 in HSE06, LAK and r²SCAN. With a free spin HSE06 makes a false magnet of this electrode (0.12 μB on its average atom), so its values here have no spin. In LAK the spins of far atoms differ from the clean stack's, which adds noise to that energy.", "HSE06": 0.48, "LAK": 0.55, "r²SCAN": 0.48}], "agreement": {"margin": 0.05, "all methods": {"on_each_member's_sign": {"agree": 2, "disagree": 1, "too_close_to_tell": 1}, "on_each_pair's_order": {"agree": 6, "disagree": 0}}, "LAK against HSE06": {"on_each_member's_sign": {"agree": 2, "disagree": 0, "too_close_to_tell": 2}, "on_each_pair's_order": {"agree": 6, "disagree": 0}, "mean_difference": 0.065, "mean_absolute_difference_as_percent_of_the_mean_size": 22.2, "mean_absolute_difference_in_changes_between_members_as_percent_of_their_mean_size": 7.3}, "r²SCAN against HSE06": {"on_each_member's_sign": {"agree": 3, "disagree": 0, "too_close_to_tell": 1}, "on_each_pair's_order": {"agree": 6, "disagree": 0}, "mean_difference": -0.0175, "mean_absolute_difference_as_percent_of_the_mean_size": 6.0, "mean_absolute_difference_in_changes_between_members_as_percent_of_their_mean_size": 3.3}, "PBEsol against HSE06": {"on_each_member's_sign": {"agree": 1, "disagree": 0, "too_close_to_tell": 1}, "on_each_pair's_order": {"agree": 1, "disagree": 0}, "mean_difference": -0.175, "mean_absolute_difference_as_percent_of_the_mean_size": 57.4, "mean_absolute_difference_in_changes_between_members_as_percent_of_their_mean_size": 21.3}}}, {"quantity": "the shift of the electron barrier at the nearer interface, in eV", "methods_and_checks": ["Plane-wave PAW DFT, with waves that fade out about a cutoff of 510 eV and end at 561, a shifted 2×2×1 k-mesh and 0.2 eV of Gaussian smearing, extrapolated to none. The meta-GGA r²SCAN relaxed all the atoms, and so did the screened hybrid HSE06 for a defect that was put over 3.5 Å into the oxide. The other values, with the meta-GGA LAK's and the GGA PBEsol's, are single points on r²SCAN's structures. Each functional's last run had a search for lower electronic states, and a free spin unless a note says otherwise. A hybrid gives the oxide the widest gap of these, and is the least suited to the metal. Against 10 measured barriers for electrons, in stacks with stoichiometric interfaces, HSE06 was 1.34 eV off on average (42% of their size), mostly too low. That failed our check, as it did no better between like cases than predicting no change. Against 8 measured barriers for electrons, in stacks with oxidised interfaces, HSE06 was 0.80 eV off on average (25% of their size), mostly too low. That failed our check, as it did no better between like cases than predicting no change. A defect's shift of the barrier had the measured sign in 9 of 9 cases in HSE06, as a median over sites, though 7 of those medians were under 0.1 eV. No formation energy or size of a shift was checked. The cell is neutral, so any charge on the defect comes from the electrodes, whose Fermi level sets it. Every value is for this cell's 7.5 × 10¹³ defects per cm², with no correction to a lone defect. Inside the oxide that density favours smaller charges, lowers a positive defect's levels and raises a negative one's. No value has vibrations or temperature."], "members": [{"member": "4.1 Å inside the electrode from interface 1", "note": "In PBEsol the oxide's inner atoms hold a little charge at the Fermi level, in the tails of the electrode's states or in states of their own. With a free spin HSE06 makes a false magnet of this electrode (0.12 μB on its average atom), so its values here have no spin.", "HSE06": -0.01, "LAK": 0.0, "r²SCAN": 0.0, "PBEsol": 0.0}, {"member": "1.8 Å from the electrode's outer plane at interface 1", "note": "In PBEsol the oxide's inner atoms hold a little charge at the Fermi level, in the tails of the electrode's states or in states of their own. With a free spin HSE06 makes a false magnet of this electrode (0.12 μB on its average atom), so its values here have no spin.", "HSE06": 0.02, "LAK": 0.03, "r²SCAN": 0.03, "PBEsol": 0.01}], "agreement": {"margin": 0.02, "all methods": {"on_each_member's_sign": {"agree": 0, "disagree": 0, "too_close_to_tell": 2}, "on_each_pair's_order": {"agree": 0, "disagree": 0, "too_close_to_tell": 1}}, "LAK against HSE06": {"on_each_member's_sign": {"agree": 0, "disagree": 0, "too_close_to_tell": 2}, "on_each_pair's_order": {"agree": 1, "disagree": 0}, "mean_difference": 0.01, "mean_absolute_difference_as_percent_of_the_mean_size": null, "mean_absolute_difference_in_changes_between_members_as_percent_of_their_mean_size": 0.0}, "r²SCAN against HSE06": {"on_each_member's_sign": {"agree": 0, "disagree": 0, "too_close_to_tell": 2}, "on_each_pair's_order": {"agree": 1, "disagree": 0}, "mean_difference": 0.01, "mean_absolute_difference_as_percent_of_the_mean_size": null, "mean_absolute_difference_in_changes_between_members_as_percent_of_their_mean_size": 0.0}, "PBEsol against HSE06": {"on_each_member's_sign": {"agree": 0, "disagree": 0, "too_close_to_tell": 2}, "on_each_pair's_order": {"agree": 0, "disagree": 0, "too_close_to_tell": 1}, "mean_difference": 0.0, "mean_absolute_difference_as_percent_of_the_mean_size": null, "mean_absolute_difference_in_changes_between_members_as_percent_of_their_mean_size": 66.7}}}]}